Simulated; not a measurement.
{"formula": "TiPdGe", "space_group": "P-62m", "property": "vacancy", "of": {"defect": "Ge vacancy", "site": ["Ge", "1a", 0, 0, 0], "charge": 0}, "method": {"name": "r²SCAN supercell, relaxed in a fixed cell", "program": "dft", "known_error": "In 25 pure metals the vacancy's energy was 0.3 eV from the measured one on average and up to 1.1 eV off; no alloy or metallic compound was checked, and of magnetic compounds only two oxides, whose O vacancies were 0.3 and 0.9 eV too high."}, "notes": ["It is in a supercell of 54 atoms that repeats every 9.9 Å.", "In the compound the chemical potential of Ge is at most its element's, and wherever it is lower, the vacancy costs less by as much.", "An element's sites are numbered in the order in which the structure lists them.", "The remaining notes are on the crystal's structure and ground state.", "A real form can lie above another if it is made at high pressure or temperature. DFT can also misrank two forms, as r²SCAN puts rutile above anatase, and hcp Co above bcc."], "caution": "The crystal's structure or ground state is in some doubt; see the notes after the results.", "values": {"formation_energy_with_its_atom_put_in_its_element_eV": 1.28, "the_same_with_no_atom_moved_eV": 2.09, "element_as": "Ge (space group Fd-3m)", "change_of_net_moment_muB": 0.0}, "structure": {"cell": {"a": 6.595, "c": 3.714}, "sites": [["Ti", "3f", 0.4118, 0, 0], ["Pd", "3g", 0.7404, 0, 0.5], ["Ge", "1a", 0, 0, 0], ["Ge", "2d", "1/3", "2/3", 0.5]], "relaxed_in": "r²SCAN", "starting_structure": "a measured one from the Crystallography Open Database"}, "ground_state": {"method": "r²SCAN", "program": "dft", "energy_above_hull_meV_per_atom": 30, "magnetic_order": "none"}, "notes_on_the_results": {"notes": ["Of the sites that DFT relaxed, the cheapest is Ge1.", "Relaxing moves the nearest atoms: 6 Pd by 0.30 Å inwards; 3 Ti by 0.02 Å inwards. The distances that shorten by 0.4 Å or more, to under 3.6 Å, are 3 Pd–Pd from 3.71 to 3.04 Å.", "A learned potential (PET-OMat) gave DFT its first guess, and found no other low minimum by pushing the atoms around this vacancy. From the undistorted crystal, DFT reached the same energy. A further site was relaxed only with that potential, which puts Ge2 higher, though it can misrank them.", "The remaining notes are on the crystal's structure and ground state.", "The crystal lies 30 meV per atom above another structure of this formula, one from the Materials Project in space group Pnma."]}, "run_times": {"this_property": ["The learned potential PET-OMat, relaxations of a supercell with a vacancy (53 atoms, 2 defect positions): 33 s on 16 vCPUs (AMD EPYC).", "r²SCAN relaxation in a fixed cell, 3 runs (3×3×3 k-mesh): from 33 s (54 atoms, 4 steps) to 49 s (53 atoms, 7 steps) on 16 vCPUs (AMD EPYC), summing to 2.0 min.", "r²SCAN single point, 7 runs: from 23 s (53 atoms, 3×3×3 k-mesh) to 96 s (53 atoms, 3×3×3 k-mesh, spin-polarised) on 16 vCPUs (AMD EPYC), summing to 8.5 min.", "r²SCAN single point (9 atoms, 162 k-points): 12 s on 4 vCPUs (AMD EPYC).", "Together these used 3.0 vCPU-hours.", "Its runs, timed or not, include those on the perfect crystal, but not any shared ones behind its element's energy."]}}